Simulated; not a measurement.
{"formula": "ScMg14Zn", "space_group": "P4/mmm", "property": "relaxed structure and formation energy", "method": {"name": "r²SCAN", "program": "dft", "known_error": "On alloys and other crystals with few anions or none in our tests, it missed measured formation enthalpies by 0.05 eV per atom and volumes by 1.5% on average. Its competing phases and elements may have used any of our builds. Put on one zero, their energies agreed within 0.13 meV per atom in nine of ten, but about one magnetic run in fifty ended in another state."}, "notes": ["A learned potential took the relaxation's first steps, and DFT finished it. No distortion of lower symmetry was looked for, except any that an order of spins or orbitals brings, so the crystal may be unstable against one.", "The hull is built from a list of measured and predicted phases of these elements, in the same method. Most of those were relaxed by a learned potential and then loosely by DFT, which in a few left the potential's cell as it was.", "In our tests the cohesive energies of 22 transition metals missed by 0.4 eV per atom on average, and a compound carries its elements' errors in proportion.", "The states at the Fermi level are averaged over about 0.1 eV.", "A label such as Mg1 counts that element's sites, in the structure's order.", "The formation energy is relative to hcp Sc (ferromagnetic in r²SCAN, unlike the real metal; the moments lower that metal by about 40 meV per Sc atom), hcp Mg and hcp Zn.", "Our list of phases has no other structure of this formula, so none was compared."], "caution": "Some of these results are doubtful; see the notes after them.", "structure": {"cell": {"a": 7.136, "c": 6.898}, "sites": [["Sc", "1a", 0, 0, 0], ["Mg", "1b", 0, 0, 0.5], ["Mg", "1d", 0.5, 0.5, 0.5], ["Mg", "2e", 0, 0.5, 0.5], ["Mg", "2f", 0, 0.5, 0], ["Mg", "8r", 0.2592, 0.2592, 0.2409], ["Zn", "1c", 0.5, 0.5, 0]], "relaxed_in": "r²SCAN", "before_relaxation": {"source": "a calculated one from the Alexandria database", "space_group": "P4/mmm", "cell": {"a": 6.532, "c": 8.46}, "sites": [["Sc", "1a", 0, 0, 0], ["Mg", "1b", 0, 0, 0.5], ["Mg", "1d", 0.5, 0.5, 0.5], ["Mg", "2e", 0, 0.5, 0.5], ["Mg", "2f", 0, 0.5, 0], ["Mg", "8r", 0.2531, 0.2531, 0.2448], ["Zn", "1c", 0.5, 0.5, 0]]}}, "values": {"formation_energy_eV_per_atom": 0.011, "energy_above_hull_meV_per_atom": 62, "cohesive_energy_eV_per_atom": 1.83, "band_gap_eV": 0.0, "states_at_fermi_level_per_eV_per_atom": 0.41, "unenhanced_sommerfeld_coefficient_mJ_per_K2_per_mol_of_atoms": 0.97, "density_g_per_cm3": 2.13, "volume_Å3_per_atom": 21.95, "magnetic_order": "none", "dimensions_of_bonding": 3, "is_polar": false, "nearest_neighbours_Å": {"Mg–Zn": 2.94, "Mg–Mg": 3.02, "Sc–Mg": 3.1}, "neighbours": {"Sc": "14 Mg (8 at 3.10, 2 at 3.45 and 4 at 3.57 Å)", "Mg1": "12 Mg (8 at 3.17 and 4 at 3.57 Å) and 2 Sc at 3.45 Å", "Mg2": "12 Mg (8 at 3.02 and 4 at 3.57 Å) and 2 Zn at 3.45 Å", "Mg3": "14 Mg (8 at 3.09, 2 at 3.45 and 4 at 3.57 Å)", "Mg4": "10 Mg (8 at 3.02 and 2 at 3.45 Å), 2 Sc at 3.57 Å and 2 Zn at 3.57 Å", "Mg5": "1 Zn at 2.94 Å, 10 Mg at 3.02 to 3.58 Å and 1 Sc at 3.10 Å", "Zn": "10 Mg (8 at 2.94 and 2 at 3.45 Å)"}, "lowest_mixture_of_other_formulas": [{"formula": "Mg", "share_of_atoms": 0.875}, {"formula": "ScZn", "space_group": "Pm-3m", "share_of_atoms": 0.125, "formation_energy_eV_per_atom": -0.407, "structure_is_from": "the Materials Project"}], "energy_above_that_mixture_meV_per_atom": 62}, "notes_on_the_results": {"notes": ["The crystal's relaxation moved far from the starting structure.", "No lower state came from starting with parallel or opposed spins."]}, "run_times": {"relaxation_and_ground_state": ["The learned potential PET-MAD, first guess at the structure, which DFT may not use (16 atoms): 14 s on 4 vCPUs (AMD EPYC).", "r²SCAN single point, 6 runs (16 atoms): from 10 s (96 k-points, light settings) to 20 s (96 k-points, spin-polarised, light settings) on 4 vCPUs (AMD EPYC), summing to 85 s.", "r²SCAN single point, 5 runs: from 10 s to 17 s (both of those: 32 atoms, 48 k-points, spin-polarised, light settings) on 16 vCPUs (AMD EPYC), summing to 69 s.", "r²SCAN relaxation, 3 runs (16 atoms): from 13 s (108 k-points, 5 steps) to 28 s (600 k-points, 6 steps) on 16 vCPUs (AMD EPYC), summing to 60 s.", "r²SCAN single point with band energies (16 atoms, 128 k-points, bands at 88 k-points): 13 s on 16 vCPUs (AMD EPYC).", "Together these used 44 vCPU-minutes."]}}